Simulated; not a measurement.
{"material": "amorphous Hf₀.₆In₀.₄O₁.₈ on GaN", "family": "amorphous insulators on GaN and silicon carbide", "design": {"channel": "GaN", "host": "Hf", "guest": "In", "share": 0.4, "nitrogen": 0}, "what": "one cell of amorphous Hf₀.₆In₀.₄O₁.₈", "formula": "Hf24In16O72", "method": "Quenched from the melt with the learned potential PET-MAD, which also gave the vibrations, and relaxed with its cell in r²SCAN (our DFT code). The gap with vibrations is from one snapshot, so its difference from the gap at rest is noisy. A gap is at Γ. It passes over one filled level for every 20 anions, and up to as many empty ones that are spread over fewer than ten atoms. The optical permittivity is from r²SCAN in VASP.", "check_against_measurements": {"summary": "Barriers for holes were compared with 18 photoemission values from three groups, mostly of simple oxides on GaN. A change of insulator within one group's values was 0.63 eV off, against 1.03 eV for predicting no change, but among the metal oxides alone it was hardly better than predicting no change. Barriers for electrons failed the same check (1.6 eV off, no better than no change), and oxynitrides, the interface's own dipole and the other properties are unchecked.", "properties": {"barrier for holes": {"bar": "missed, with an error in a change of 0.63 eV, where 0.5 was allowed and predicting no change gives 1.03", "least_change_taken_as_resolved": "0.65 eV"}}, "failed": {"barrier for electrons": "an error in a change of 1.63 eV, against a bar of 0.50 and 1.60 for predicting no change"}}, "known_limit": "Against 12 measured cases on GaN and SiC, ten of this method's conduction edges were within about 0.8 eV, as often high as low. MgO's was about 3 eV too low, and that of an oxide of Al and Ti 1.5 eV too high. So a change in the barrier for electrons between insulators was no better than predicting none.", "caveats": ["By our own rule, a cell is partly crystallised if its cations' strongest Bragg peak is over half a perfect crystal's. Glassy ones have 0.15 to 0.4 of it, and some lie between.", "The hybrid's gaps of these glasses can miss those of real films by about 2 eV either way. Silica's is 9.9 eV against a measured 8.9 (Afanas'ev and Stesmans, 2000), and MgO's barriers on GaN are 2.3 eV for holes and 0.1 for electrons, against a measured 1.2 and 2.8 (Supardan and colleagues, 2019)."], "quench_ps": 13.8, "partly_crystallised": true, "density_g_cm3": 8.275, "optical_permittivity_zz": 4.197, "gap_ev": {"r2scan": 3.135, "hse06": 4.157, "dielectric_dependent_pbe0": 4.788, "dielectric_dependent_pbe0_with_vibrations": 4.429}, "cations": {"Hf": {"anions_around": 6.417, "median_bond_angstrom": 2.115}, "In": {"anions_around": 5.562, "median_bond_angstrom": 2.153}}, "largest_force_left_ev_angstrom": 0.042, "structure_from_learned_potential": {"lattice_angstrom": [[11.362, 0.0, 0.0], [0.0, 11.362, 0.0], [0.0, 0.0, 11.362]], "sites_fractional": [["O", 0.5789, 0.1854, 0.8634], ["O", 0.5907, 0.225, 0.1153], ["O", 0.1412, 0.9864, 0.8983], ["In", 0.1976, 0.8182, 0.301], ["Hf", 0.677, 0.831, 0.0169], ["O", 0.8834, 0.7102, 0.3569], ["O", 0.0533, 0.4726, 0.3662], ["Hf", 0.1184, 0.4782, 0.1844], ["Hf", 0.6381, 0.3461, 0.9508], ["O", 0.3436, 0.2107, 0.0502], ["Hf", 0.0571, 0.2776, 0.5712], ["O", 0.4301, 0.3264, 0.6294], ["O", 0.5516, 0.6692, 0.3713], ["Hf", 0.2085, 0.0352, 0.5309], ["Hf", 0.8936, 0.5772, 0.0005], ["Hf", 0.5613, 0.2214, 0.6796], ["In", 0.6239, 0.8409, 0.3188], ["O", 0.083, 0.8987, 0.5518], ["Hf", 0.3801, 0.6072, 0.2478], ["O", 0.3709, 0.649, 0.071], ["O", 0.9836, 0.7518, 0.0156], ["O", 0.5374, 0.5726, 0.5904], ["In", 0.7101, 0.0889, 0.1834], ["In", 0.6251, 0.6504, 0.7557], ["O", 0.4803, 0.8836, 0.4611], ["O", 0.5169, 0.4921, 0.222], ["O", 0.7528, 0.2159, 0.7081], ["Hf", 0.8914, 0.5388, 0.3714], ["O", 0.1767, 0.1601, 0.6681], ["O", 0.7286, 0.4877, 0.0136], ["O", 0.7644, 0.9016, 0.1759], ["O", 0.0698, 0.0935, 0.1169], ["O", 0.4802, 0.3947, 0.0106], ["O", 0.5698, 0.7663, 0.1458], ["O", 0.7804, 0.5477, 0.7504], ["In", 0.02, 0.0812, 0.2951], ["In", 0.9152, 0.7868, 0.1855], ["O", 0.0578, 0.3189, 0.1813], ["O", 0.9549, 0.5664, 0.1706], ["O", 0.4118, 0.9948, 0.1477], ["O", 0.8886, 0.3022, 0.517], ["Hf", 0.6001, 0.9502, 0.5825], ["O", 0.2167, 0.8565, 0.086], ["O", 0.0697, 0.2396, 0.903], ["O", 0.3744, 0.7863, 0.2535], ["O", 0.9944, 0.3995, 0.7057], ["In", 0.911, 0.8583, 0.4684], ["Hf", 0.0864, 0.4215, 0.864], ["O", 0.268, 0.7748, 0.8309], ["O", 0.1952, 0.6295, 0.2727], ["In", 0.2385, 0.0611, 0.0664], ["O", 0.3352, 0.2046, 0.2842], ["O", 0.2329, 0.9871, 0.3566], ["O", 0.3688, 0.1089, 0.506], ["O", 0.7276, 0.4955, 0.3203], ["Hf", 0.7832, 0.3922, 0.653], ["Hf", 0.0632, 0.1041, 0.796], ["O", 0.3166, 0.64, 0.6394], ["Hf", 0.4104, 0.8964, 0.7873], ["O", 0.8627, 0.7596, 0.6246], ["O", 0.5929, 0.0227, 0.3022], ["In", 0.3486, 0.5096, 0.9604], ["O", 0.5257, 0.7953, 0.6736], ["O", 0.3683, 0.9832, 0.9339], ["O", 0.628, 0.122, 0.5416], ["O", 0.1031, 0.1627, 0.4428], ["O", 0.669, 0.0104, 0.9914], ["O", 0.7314, 0.9757, 0.7135], ["O", 0.4944, 0.3344, 0.3664], ["O", 0.2908, 0.9187, 0.6526], ["Hf", 0.182, 0.7745, 0.6483], ["Hf", 0.7506, 0.1025, 0.8519], ["Hf", 0.1284, 0.8174, 0.9324], ["In", 0.6592, 0.577, 0.1636], ["O", 0.795, 0.2338, 0.964], ["O", 0.4966, 0.0372, 0.714], ["Hf", 0.9396, 0.6134, 0.6824], ["In", 0.1928, 0.556, 0.4593], ["O", 0.9532, 0.4095, 0.9896], ["Hf", 0.3929, 0.4916, 0.6914], ["O", 0.9998, 0.581, 0.8512], ["Hf", 0.4295, 0.317, 0.1843], ["O", 0.0844, 0.6313, 0.5864], ["O", 0.7463, 0.7569, 0.867], ["O", 0.4752, 0.5664, 0.8255], ["Hf", 0.399, 0.8277, 0.0748], ["In", 0.3421, 0.2827, 0.4573], ["O", 0.8609, 0.5274, 0.5424], ["Hf", 0.9622, 0.2383, 0.0644], ["O", 0.2572, 0.75, 0.4705], ["O", 0.8676, 0.1683, 0.1981], ["O", 0.2596, 0.445, 0.8049], ["O", 0.9624, 0.1317, 0.6549], ["O", 0.778, 0.6919, 0.0925], ["O", 0.8838, 0.0319, 0.4112], ["O", 0.6283, 0.3787, 0.7765], ["In", 0.4892, 0.1047, 0.0052], ["O", 0.909, 0.0212, 0.8661], ["O", 0.7184, 0.8727, 0.476], ["O", 0.208, 0.383, 0.5346], ["Hf", 0.5736, 0.4792, 0.4229], ["In", 0.8659, 0.8645, 0.7718], ["Hf", 0.4357, 0.7149, 0.5118], ["O", 0.299, 0.4414, 0.2014], ["O", 0.0417, 0.7933, 0.7696], ["O", 0.0263, 0.8852, 0.2889], ["In", 0.4124, 0.0393, 0.333], ["O", 0.6552, 0.3721, 0.5421], ["O", 0.5178, 0.818, 0.9297], ["O", 0.1671, 0.5015, 0.0106], ["O", 0.3805, 0.5452, 0.4256], ["In", 0.8137, 0.1349, 0.5392]]}, "structure_after_r2scan": {"lattice_angstrom": [[11.449, 0.099, 0.051], [0.099, 11.299, 0.14], [0.051, 0.14, 11.284]], "sites_fractional": [["O", 0.5733, 0.1858, 0.8583], ["O", 0.5832, 0.2279, 0.1055], ["O", 0.1654, 0.0122, 0.9383], ["In", 0.1991, 0.8201, 0.3039], ["Hf", 0.6911, 0.8356, 0.019], ["O", 0.8802, 0.7099, 0.354], ["O", 0.0469, 0.4787, 0.3633], ["Hf", 0.1126, 0.4824, 0.1812], ["Hf", 0.6236, 0.3535, 0.9381], ["O", 0.3404, 0.2133, 0.0416], ["Hf", 0.0506, 0.2688, 0.5801], ["O", 0.4179, 0.3178, 0.6227], ["O", 0.5635, 0.6642, 0.371], ["Hf", 0.2096, 0.0292, 0.5298], ["Hf", 0.8899, 0.5914, 0.9882], ["Hf", 0.5457, 0.2056, 0.6718], ["In", 0.6389, 0.8343, 0.3228], ["O", 0.0924, 0.8914, 0.544], ["Hf", 0.3673, 0.6022, 0.2411], ["O", 0.3736, 0.6559, 0.0663], ["O", 0.9919, 0.7637, 0.0119], ["O", 0.5332, 0.5561, 0.5747], ["In", 0.7044, 0.0929, 0.1768], ["In", 0.6327, 0.6581, 0.7974], ["O", 0.49, 0.8791, 0.4656], ["O", 0.5104, 0.4926, 0.2147], ["O", 0.7346, 0.2225, 0.7069], ["Hf", 0.8838, 0.5374, 0.3546], ["O", 0.1697, 0.1451, 0.6705], ["O", 0.7124, 0.5041, 0.9904], ["O", 0.7742, 0.9066, 0.1729], ["O", 0.0632, 0.1035, 0.1302], ["O", 0.4701, 0.3998, 0.0052], ["O", 0.5765, 0.7803, 0.147], ["O", 0.7695, 0.5414, 0.7434], ["In", 0.9986, 0.0889, 0.3006], ["In", 0.9237, 0.7896, 0.1845], ["O", 0.0425, 0.328, 0.1775], ["O", 0.9525, 0.5721, 0.1627], ["O", 0.4144, 0.9989, 0.1528], ["O", 0.8823, 0.2979, 0.527], ["Hf", 0.612, 0.9348, 0.5876], ["O", 0.225, 0.8569, 0.1053], ["O", 0.0642, 0.2443, 0.9], ["O", 0.3793, 0.7782, 0.2618], ["O", 0.0059, 0.4086, 0.6988], ["In", 0.9201, 0.8529, 0.4696], ["Hf", 0.0883, 0.4262, 0.8591], ["O", 0.265, 0.7698, 0.8381], ["O", 0.1878, 0.6316, 0.2687], ["In", 0.2396, 0.0811, 0.1202], ["O", 0.3277, 0.1958, 0.2725], ["O", 0.2428, 0.9874, 0.354], ["O", 0.3691, 0.1081, 0.5078], ["O", 0.7241, 0.4855, 0.3051], ["Hf", 0.757, 0.3932, 0.6356], ["Hf", 0.0684, 0.0894, 0.8119], ["O", 0.3307, 0.6377, 0.6464], ["Hf", 0.4184, 0.8764, 0.7845], ["O", 0.8936, 0.7614, 0.6373], ["O", 0.6007, 0.0173, 0.3034], ["In", 0.3386, 0.523, 0.9535], ["O", 0.5406, 0.7821, 0.6768], ["O", 0.391, 0.9547, 0.9369], ["O", 0.6277, 0.1085, 0.5431], ["O", 0.0933, 0.1542, 0.4478], ["O", 0.6674, 0.0143, 0.9897], ["O", 0.7458, 0.9751, 0.7169], ["O", 0.4815, 0.3281, 0.3542], ["O", 0.3008, 0.9061, 0.6471], ["Hf", 0.1864, 0.7705, 0.6537], ["Hf", 0.7547, 0.1095, 0.8534], ["Hf", 0.1429, 0.8389, 0.9485], ["In", 0.6524, 0.5766, 0.1532], ["O", 0.7851, 0.248, 0.957], ["O", 0.4984, 0.0222, 0.7164], ["Hf", 0.9335, 0.5925, 0.6695], ["In", 0.1878, 0.552, 0.4612], ["O", 0.946, 0.4211, 0.9798], ["Hf", 0.4182, 0.4837, 0.6971], ["O", 0.9979, 0.5961, 0.8381], ["Hf", 0.4253, 0.3154, 0.1744], ["O", 0.0898, 0.6297, 0.5959], ["O", 0.7803, 0.7484, 0.8813], ["O", 0.4788, 0.5726, 0.8338], ["Hf", 0.4102, 0.8306, 0.0817], ["In", 0.3329, 0.2803, 0.4508], ["O", 0.8474, 0.5239, 0.5286], ["Hf", 0.9547, 0.247, 0.0579], ["O", 0.2579, 0.7419, 0.4724], ["O", 0.8561, 0.1779, 0.194], ["O", 0.2624, 0.4461, 0.8024], ["O", 0.9524, 0.1325, 0.6791], ["O", 0.78, 0.6929, 0.1015], ["O", 0.8772, 0.0293, 0.4223], ["O", 0.5906, 0.3839, 0.7588], ["In", 0.4802, 0.1029, 0.9958], ["O", 0.9082, 0.0289, 0.8944], ["O", 0.7289, 0.857, 0.4828], ["O", 0.1929, 0.372, 0.5225], ["Hf", 0.566, 0.4732, 0.4081], ["In", 0.8865, 0.8691, 0.7824], ["Hf", 0.4372, 0.707, 0.5067], ["O", 0.291, 0.4394, 0.1929], ["O", 0.0681, 0.8809, 0.78], ["O", 0.0252, 0.888, 0.2953], ["In", 0.4238, 0.0341, 0.3416], ["O", 0.6422, 0.3557, 0.5227], ["O", 0.5454, 0.7965, 0.9205], ["O", 0.1588, 0.513, 0.0055], ["O", 0.3763, 0.5426, 0.4171], ["In", 0.8124, 0.1278, 0.5553]]}, "run_times": ["r²SCAN and HSE06 on the channel's crystal in our DFT code (4 atoms): 11 s on 16 vCPUs (Intel Xeon).", "melt, quench and vibrations of the glass with PET-MAD, 6 runs (112 atoms): 2,584 to 2,791 s each on 4 vCPUs (AMD EPYC).", "r²SCAN relaxation of the glass in our DFT code, 6 runs (112 atoms): 167 to 700 s each on 16 vCPUs (AMD EPYC, Intel Xeon).", "levels of the glass in our DFT code, once with HSE06 and twice with dielectric-dependent PBE0, 6 runs (112 atoms): 450 to 1,529 s each on 16 vCPUs (AMD EPYC, Intel Xeon).", "melt and quench of the insulator on the channel with PET-MAD, 10 runs (289 atoms): 1,166 to 2,206 s each on 16 vCPUs (AMD EPYC).", "r²SCAN relaxation of the stack in our DFT code, 10 runs (379 atoms): 403 to 1,829 s each on 16 vCPUs (AMD EPYC, Intel Xeon)."]}